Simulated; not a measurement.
{"material": "amorphous SiO₂/largely crystalline HfO₂ with an oxide layer of 50% Ga and 50% Tc", "family": "dipole layers between amorphous silica and largely crystalline hafnia", "design": {"dopant": "Ga", "codopant": "Tc", "share": 50}, "added_cations_1e14_per_cm2": {"Ga": 3.63, "Tc": 3.63}, "method": "Learned potentials made this structure. NEP89 quenched the two films, and PET-MAD relaxed them, and then, with every mass set to 25 u, melted the middle of the stack at 5000 K, held it at 3200 K for 4.5 ps, cooled it to 1400 K in 9 ps and then to 100 K, and relaxed it. r²SCAN at 500 eV (PAW, Γ point, dipole correction) then relaxed it for up to 12 steps, towards 0.12 eV/Å. Atoms tagged 0 stayed where the potentials put them, and those tagged 2 moved as one body. The undoped stacks' and crystalline oxides' values were calculated beforehand in the DFT code, with the same PAW files. A threshold shift is the vacuum step of a blank, which is the same stack with a layer of HfO₂, less this stack's. In trials with Tc alone, no chain of bonds joined the silica to the hafnia in 8 of 11 cells. The shift of such a cell is that of two separate faces with the oxide between them, and not of a bonded gate stack.", "check_against_measurements": "This method missed its check: for six elements, differences between mean shifts were 0.32 V off, where 0.25 was allowed and predicting no change gives 0.44. That supports a large change's direction, and not its size. The other quantities are unchecked. No measured shift was compared for Ga. No measured shift was compared for Tc.", "limits": "There is no silicon channel, gate metal or fixed charge, and the layer was put at the interface by hand. The potentials have no explicit long-range electrostatics. PET-MAD's energies favour large dipoles more than r²SCAN's do, so it probably exaggerates differences between layers. The slab's free faces can set its gap. The melt's height is fixed by an assumed volume for each oxide, which the added thickness mostly repeats.", "note": "This is one small glass. Its step scatters from glass to glass by 0.6 to 1.2 V, depending on the layer, so only the mean of many is a prediction. A state's shares are as the DFT code divides it among the atoms, and another division would give other shares.", "zero_of_the_shifts": "The blank only adds HfO₂ to HfO₂, which should shift nothing, yet its vacuum step lies 0.26 ± 0.05 V from that of the stack with no layer, for an unknown cause. So the zero of these shifts is unsure by about that much, and those from the blank were mostly more negative than the measured ones. This layer's mean shift is negative from the blank and positive from the stack with no layer, so the calculation doesn't show which way it moves a threshold.", "threshold_shift_of_all_cells_V": {"mean": -0.066, "standard_error": 0.079, "cells": 108, "mean_from_the_stack_with_no_layer": 0.228}, "r2SCAN": {"vacuum_step_hafnia_less_silica_eV": -2.736, "slab_gap_eV": 2.045, "highest_filled_state_shares": {"O": 0.97, "Si": 0.03, "Hf": 0.0, "Tc": 0.0, "Ga": 0.0}, "lowest_empty_state_shares": {"O": 0.48, "Si": 0.0, "Hf": 0.03, "Tc": 0.48, "Ga": 0.0}, "threshold_shift_V": 1.216, "largest_force_left_eV_per_angstrom": 0.078, "dopants": {"Ga": {"effective_coordination_number": 4.15, "oxygen_bond_angstrom": 1.861, "share_of_its_oxygens_on_Si": 0.14, "share_of_its_oxygens_on_Hf": 0.64}, "Tc": {"effective_coordination_number": 3.89, "oxygen_bond_angstrom": 1.708, "share_of_its_oxygens_on_Si": 0.0, "share_of_its_oxygens_on_Hf": 0.31}}, "Si_O_Si_bridges": 47, "oxygens_on_one_Si": 2, "O_O_bonds": 0}, "structure_from_the_learned_potentials": {"cell_angstrom": [10.5, 10.5, 31.0], "elements": "O Si O Si O O O Si O O Si Si O O Si Si O Si O Si O O O O O O Si O O Si Si O Si O O O O O O O O O Si O Si Si Si Si O O O O O O O O Si Si O O O O Si Si O O Si O O O O Si O O Hf O Hf O O O O O O O Hf Hf O Hf O O O O O O O O O O O Hf O Hf O O O Hf Hf O Hf O Hf O O O O Hf O O O O O Hf Hf Hf O Hf O Hf O O O O O Hf Hf O Hf Hf Hf O Hf O Hf O Tc O O O O O Ga O O O O Tc Tc Ga O O Ga Tc Ga O O O O O O O O O", "tags": "1001101011100111000101100011100111001000000110010111100010001011001111101211211111111112221221112222222121112221222121212221111122212112222111221111111111111111111111111111", "positions_angstrom": [[6.452, 1.571, 12.543], [8.084, 5.656, 6.918], [2.458, 1.23, 8.114], [0.873, 1.425, 12.139], [4.099, 6.152, 10.244], [4.621, 7.228, 5.823], [2.456, 3.227, 10.136], [8.967, 0.831, 7.503], [3.968, 7.434, 12.528], [5.908, 8.064, 10.901], [2.887, 3.47, 11.675], [7.81, 8.662, 7.12], [7.625, 8.585, 8.753], [8.095, 6.468, 11.054], [3.16, 6.446, 11.54], [6.59, 9.166, 9.901], [8.011, 5.58, 8.547], [2.859, 3.557, 6.085], [8.404, 7.239, 6.591], [6.712, 5.605, 14.469], [5.014, 1.647, 7.561], [7.218, 5.875, 16.006], [9.734, 1.638, 12.1], [6.356, 9.006, 6.488], [0.539, 3.223, 8.283], [4.599, 8.04, 8.287], [5.902, 2.709, 11.514], [9.246, 4.479, 10.833], [6.256, 6.945, 13.579], [5.016, 5.669, 6.237], [3.93, 6.607, 8.713], [7.279, 10.195, 10.958], [1.237, 7.396, 9.541], [2.78, 5.007, 12.165], [9.648, 1.973, 6.554], [4.716, 5.544, 7.815], [1.237, 0.827, 10.644], [10.43, 6.488, 9.271], [6.643, 5.344, 6.153], [5.637, 10.237, 9.076], [2.336, 6.854, 8.471], [2.965, 3.714, 7.697], [6.07, 1.26, 8.708], [6.709, 4.097, 11.577], [5.519, 7.939, 12.514], [10.417, 3.417, 6.764], [4.815, 8.59, 6.757], [9.642, 0.024, 12.569], [9.85, 0.458, 8.797], [9.802, 9.642, 11.199], [8.266, 10.256, 13.352], [1.86, 2.593, 12.58], [1.796, 7.161, 11.047], [3.967, 4.629, 5.49], [7.546, 1.38, 8.061], [0.984, 8.976, 9.362], [6.888, 0.02, 12.502], [3.644, 0.997, 6.972], [3.87, 9.921, 6.542], [9.304, 4.615, 6.533], [4.371, 2.946, 11.931], [1.226, 3.705, 5.782], [9.024, 5.813, 9.83], [8.022, 5.002, 11.868], [8.76, 9.914, 6.715], [3.258, 1.998, 5.726], [0.197, 10.241, 9.968], [5.76, 9.477, 13.028], [5.95, 2.222, 9.978], [7.993, 5.121, 13.499], [6.95, 2.866, 19.927], [2.073, 2.758, 8.649], [8.671, 4.828, 18.411], [3.315, 9.218, 23.688], [2.718, 6.449, 17.971], [8.579, 5.276, 21.193], [1.562, 8.104, 23.973], [9.822, 7.371, 19.706], [8.608, 2.593, 21.907], [3.457, 2.598, 19.851], [3.722, 2.37, 15.982], [0.365, 5.274, 14.862], [5.333, 0.136, 21.25], [5.084, 2.616, 21.821], [3.312, 1.226, 21.356], [3.326, 6.331, 21.381], [5.031, 7.81, 21.835], [10.313, 0.191, 25.076], [8.562, 4.289, 25.502], [5.061, 4.288, 25.51], [2.162, 0.22, 16.881], [8.564, 1.483, 25.451], [1.565, 9.543, 25.5], [3.49, 7.619, 19.837], [3.116, 5.028, 16.691], [5.246, 9.783, 18.166], [10.312, 9.219, 23.687], [8.562, 9.541, 25.502], [5.062, 6.732, 25.453], [3.314, 5.438, 25.078], [10.31, 1.442, 23.492], [3.315, 0.188, 25.079], [1.56, 6.733, 25.445], [8.414, 0.135, 21.348], [1.559, 1.484, 25.449], [10.352, 1.251, 21.35], [10.26, 6.405, 21.472], [8.589, 7.816, 21.865], [6.813, 0.189, 25.078], [3.315, 3.969, 23.687], [8.561, 2.853, 23.976], [6.365, 5.604, 19.46], [6.809, 3.97, 23.689], [3.314, 1.442, 23.496], [5.063, 9.54, 25.506], [1.686, 3.724, 19.85], [6.807, 6.692, 23.496], [1.492, 7.81, 21.701], [6.81, 9.22, 23.686], [1.649, 2.616, 21.727], [10.312, 6.691, 23.492], [8.561, 8.104, 23.976], [6.811, 5.438, 25.08], [1.616, 9.072, 20.034], [0.975, 2.13, 15.355], [8.66, 9.088, 20.095], [5.076, 5.26, 21.539], [4.959, 9.055, 20.106], [1.566, 4.291, 25.502], [3.314, 6.692, 23.495], [5.066, 1.483, 25.455], [6.807, 0.922, 16.221], [8.564, 6.73, 25.446], [5.12, 3.928, 19.907], [6.777, 6.525, 21.265], [10.314, 3.967, 23.687], [5.063, 8.102, 23.977], [1.564, 2.853, 23.975], [10.314, 5.439, 25.075], [3.371, 5.117, 19.588], [6.863, 1.506, 21.457], [8.844, 2.154, 17.605], [5.062, 2.852, 23.979], [6.811, 1.444, 23.495], [0.345, 6.884, 15.319], [1.601, 2.691, 17.996], [0.686, 0.127, 13.181], [10.421, 7.854, 14.016], [1.015, 5.325, 18.613], [9.414, 10.474, 16.059], [4.537, 4.092, 16.126], [1.903, 7.277, 15.946], [6.814, 8.159, 19.978], [7.949, 10.102, 18.496], [9.708, 7.094, 16.707], [5.257, 8.814, 16.688], [8.255, 0.664, 17.061], [6.976, 5.146, 17.669], [10.27, 2.86, 20.001], [1.557, 0.148, 21.666], [8.621, 3.752, 20.041], [2.118, 1.866, 16.544], [9.949, 6.161, 18.258], [5.486, 4.552, 14.639], [5.558, 3.943, 17.718], [3.244, 10.226, 19.902], [4.321, 9.464, 15.472], [10.408, 10.171, 19.858], [1.447, 5.263, 21.326], [1.511, 8.042, 18.374], [4.582, 7.282, 17.235], [6.829, 8.582, 16.152]]}, "structure_after_r2SCAN": {"cell_angstrom": [10.5, 10.5, 31.0], "elements": "O Si O Si O O O Si O O Si Si O O Si Si O Si O Si O O O O O O Si O O Si Si O Si O O O O O O O O O Si O Si Si Si Si O O O O O O O O Si Si O O O O Si Si O O Si O O O O Si O O Hf O Hf O O O O O O O Hf Hf O Hf O O O O O O O O O O O Hf O Hf O O O Hf Hf O Hf O Hf O O O O Hf O O O O O Hf Hf Hf O Hf O Hf O O O O O Hf Hf O Hf Hf Hf O Hf O Hf O Tc O O O O O Ga O O O O Tc Tc Ga O O Ga Tc Ga O O O O O O O O O", "tags": "1001101011100111000101100011100111001000000110010111100010001011001111101211211111111112221221112222222121112221222121212221111122212112222111221111111111111111111111111111", "positions_angstrom": [[6.48, 1.614, 12.511], [8.084, 5.656, 6.918], [2.458, 1.23, 8.114], [0.899, 1.452, 12.112], [4.102, 6.139, 10.242], [4.621, 7.228, 5.823], [2.466, 3.251, 10.128], [8.967, 0.831, 7.503], [3.997, 7.439, 12.515], [5.876, 8.089, 10.798], [2.915, 3.499, 11.656], [7.81, 8.662, 7.12], [7.625, 8.585, 8.753], [8.121, 6.491, 10.994], [3.168, 6.452, 11.531], [6.606, 9.192, 9.865], [8.011, 5.58, 8.547], [2.859, 3.557, 6.085], [8.404, 7.239, 6.591], [6.95, 5.886, 14.284], [5.014, 1.647, 7.561], [7.453, 6.442, 15.726], [9.76, 1.688, 12.056], [6.356, 9.006, 6.488], [0.539, 3.223, 8.283], [4.599, 8.04, 8.287], [5.938, 2.759, 11.491], [9.289, 4.485, 10.776], [6.442, 7.11, 13.332], [5.016, 5.669, 6.237], [3.93, 6.607, 8.713], [7.306, 10.208, 10.921], [1.238, 7.398, 9.535], [2.772, 5.026, 12.178], [9.648, 1.973, 6.554], [4.716, 5.544, 7.815], [1.26, 0.832, 10.626], [10.43, 6.488, 9.271], [6.643, 5.344, 6.153], [5.637, 10.237, 9.076], [2.336, 6.854, 8.471], [2.965, 3.714, 7.697], [6.07, 1.26, 8.708], [6.773, 4.126, 11.598], [5.516, 8.016, 12.386], [10.417, 3.417, 6.764], [4.815, 8.59, 6.757], [9.646, 0.082, 12.541], [9.85, 0.458, 8.797], [9.809, 9.681, 11.188], [8.264, 10.299, 13.306], [1.917, 2.587, 12.554], [1.808, 7.172, 11.041], [3.967, 4.629, 5.49], [7.546, 1.38, 8.061], [0.984, 8.976, 9.362], [6.893, 0.063, 12.445], [3.644, 0.997, 6.972], [3.87, 9.921, 6.542], [9.304, 4.615, 6.533], [4.414, 3.027, 11.913], [1.226, 3.705, 5.782], [9.04, 5.817, 9.79], [8.097, 5.032, 11.804], [8.76, 9.914, 6.715], [3.258, 1.998, 5.726], [0.21, 10.252, 9.954], [5.706, 9.555, 12.915], [5.963, 2.245, 9.967], [8.202, 5.249, 13.412], [7.23, 3.883, 19.593], [2.073, 2.758, 8.649], [8.952, 5.736, 18.161], [3.598, 10.272, 23.272], [2.959, 7.351, 17.524], [8.845, 6.326, 20.878], [1.845, 9.158, 23.558], [10.023, 8.365, 19.273], [8.881, 3.628, 21.514], [3.702, 3.599, 19.46], [3.844, 3.001, 15.894], [0.488, 5.7, 14.865], [5.601, 1.168, 20.824], [5.354, 3.644, 21.422], [3.588, 2.227, 20.945], [3.58, 7.388, 20.955], [5.287, 8.868, 21.419], [10.596, 1.244, 24.66], [8.845, 5.342, 25.086], [5.344, 5.342, 25.094], [2.148, 0.94, 16.843], [8.847, 2.536, 25.035], [1.848, 10.596, 25.084], [3.792, 8.633, 19.374], [3.418, 5.813, 16.426], [5.53, 10.7, 17.732], [10.595, 10.272, 23.271], [8.844, 10.594, 25.086], [5.345, 7.785, 25.037], [3.597, 6.492, 24.662], [10.593, 2.495, 23.076], [3.598, 1.241, 24.663], [1.842, 7.786, 25.029], [8.695, 1.164, 20.926], [1.842, 2.538, 25.033], [10.638, 2.233, 20.949], [10.528, 7.472, 21.06], [8.894, 8.902, 21.456], [7.096, 1.242, 24.663], [3.598, 5.022, 23.272], [8.844, 3.906, 23.56], [6.619, 6.581, 19.093], [7.092, 5.023, 23.273], [3.597, 2.495, 23.08], [5.346, 10.593, 25.09], [1.941, 4.728, 19.473], [7.09, 7.746, 23.081], [1.776, 8.862, 21.25], [7.093, 10.274, 23.27], [1.928, 3.643, 21.35], [10.595, 7.744, 23.076], [8.844, 9.157, 23.56], [7.094, 6.491, 24.664], [1.904, 10.074, 19.517], [1.125, 2.81, 15.122], [8.923, 10.118, 19.651], [5.332, 6.323, 21.187], [5.234, 10.069, 19.677], [1.848, 5.344, 25.086], [3.597, 7.745, 23.079], [5.349, 2.536, 25.039], [6.921, 1.732, 15.747], [8.847, 7.783, 25.03], [5.354, 4.912, 19.603], [7.036, 7.549, 20.852], [10.597, 5.02, 23.271], [5.346, 9.155, 23.561], [1.847, 3.906, 23.559], [10.596, 6.492, 24.659], [3.623, 6.123, 19.24], [7.136, 2.493, 21.052], [8.883, 3.242, 16.95], [5.345, 3.905, 23.563], [7.094, 2.497, 23.079], [0.469, 7.37, 14.957], [1.73, 3.551, 17.71], [0.681, 0.187, 13.181], [10.518, 8.017, 13.483], [1.25, 6.252, 18.203], [9.575, 11.436, 15.626], [4.73, 4.691, 15.974], [2.027, 7.892, 15.512], [7.091, 9.173, 19.571], [8.193, 11.214, 18.096], [9.855, 7.877, 16.279], [5.419, 9.827, 16.196], [8.398, 1.669, 16.569], [7.252, 5.863, 17.409], [10.54, 3.838, 19.644], [1.846, 1.173, 21.239], [8.904, 4.747, 19.802], [2.204, 2.559, 16.364], [10.173, 7.095, 17.901], [5.762, 4.821, 14.522], [5.786, 4.713, 17.532], [3.531, 11.239, 19.477], [4.512, 10.673, 15.085], [10.686, 11.158, 19.449], [1.683, 6.308, 20.921], [1.722, 8.918, 17.966], [4.632, 8.327, 16.646], [6.942, 9.449, 15.621]]}, "run_times": ["melt and quench of 2 cells with the learned potential PET-MAD, 64 runs (172 atoms): 3,094 to 6,171 s each on 4 vCPUs (AMD EPYC, Intel Xeon).", "r²SCAN relaxation, 128 runs (172 atoms): 133 to 1,219 s each on 16 vCPUs (AMD EPYC, Intel Xeon).", "HSE06 single point, 4 runs (172 atoms): 680 to 1,584 s each on 16 vCPUs (AMD EPYC, Intel Xeon)."]}